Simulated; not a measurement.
{"what": "Modifying a surface, as before an etch: added N, on bare Ir(100)", "coverage": "8 N atoms in the cell, which is 6.8 per nm², or 1/2 for each (1×1) cell of the unreconstructed face", "series": "The coverage changes, through 1, 4, 8, 12 and 16 in the cell.", "method": "Plane-wave PAW DFT in our DFT code, with a smooth cutoff centred on 570 eV, a Γ-centred 3×3 mesh, a dipole correction, and Gaussian smearing of 0.2 eV, extrapolated to zero. Slabs and gases were relaxed in r²SCAN+rVV10. RPBE and rev-vdW-DF2 are single points on the r²SCAN+rVV10 structures and lattice, and of those only rev-vdW-DF2 has dispersion. The cell keeps the untreated lattice, so a modified layer can be strained. Energies have no zero-point, thermal or spin–orbit terms, and none is a barrier. Each slab's energy had a search for lower electronic states, spin-polarised ones included. Each gas is the lowest of a few shapes, in each functional's own lowest spin, which needn't be the measured ground state.", "starting_surface": "Ir₈₀, over 117.6 Å². The slab was cut from the bulk crystal, with 5 atomic layers. The lowest 2 are held at the bulk's places. It lacks any reconstruction that needs a larger cell or another number of atoms, which the real clean face can have.", "search": "Basin hopping with short anneals, on the learned potentials PET-MAD-XS and PET-MAD-S (1.6), which have no spin, tried 17,143 structures, with the added atoms on the surface, in its bonds and beneath it. From the lowest, 200 more were tried on another learned potential. The lowest structures at a lower coverage (repeated at other sites) and with other added elements were also tried here, first on a learned potential. The surface's own atoms could move, but none was added or lost. A structure didn't count if a molecule had come off, if two like added atoms had bonded, if one lay among the held atoms, or if it stood over 6 Å above the starting top. DFT calculated 20 of them and relaxed 9, with PET-MAD-S choosing the optimiser's steps. DFT ranked them without spin, apart from the few that had a search for lower states, and then tried 11 of the others again with spin. The lowest in this cell needn't be the real surface's form, nor one that it can reach.", "known_errors": "This kind's check against measurements passed for structures, and missed for energies and levels. In r²SCAN+rVV10, 25 bond lengths of adatoms on metals, Si and Ge were off by a mean 1.3% (0.03 Å), and the commonest site was right in all 30 layers, though for I on Ni(100) the lowest structure was a rebuilt one, and not the measured overlayer. It overbound H, O, Cl and I on metals by a mean 12% of the bond to the free atom (0.41 eV in 14 cases, against a mark of 8%), and by 28% in the four with a halogen. On those 14, rev-vdW-DF2 erred by 12% and RPBE by 5%. They take the lowest calculated coverage, which can be below the measured one. In r²SCAN+rVV10, eight changes of a work function, ionisation energy or electron affinity were off by a mean 38% (0.51 eV, against a mark of 25%), and 11 of 12 measured signs were right. The largest error was 87% (2.6 eV), for O on diamond, where the search found a rebuilt layer that the real surface needn't have. Against nine measured enthalpies of reactions among main-group gases, the bare electronic energies were off by a mean 2% (0.16 eV) in r²SCAN+rVV10, 8% in RPBE, 5% in rev-vdW-DF2 and 2% in HSE06. Against four of tungsten's fluorides, which also lack spin–orbit coupling, r²SCAN+rVV10 overbound by a mean 7% (0.9 eV). Removal energies haven't been checked against measurements, and aren't etch rates. They can jump by several eV between coverages, with how well the hole heals. Of about 1,600 whose remaining atoms another calculation also reached, a fifth were over 10% lower with the rest in its lowest known form. RPBE's removal energies can be far below the others'. In one test each on Si, TiN and HfO₂, relaxing the slabs in RPBE at its own volume raised them by 1, 5 and 19% (up to 0.65 eV), which closed under a fifth of that difference. A second search, twice as hard and from another seed, ended over 0.05 eV a cell above or below the first in 3 of 78 plain overlayers, and in 33 of 76 rebuilt layers. Those 33 differed by a median 3% of the mean reaction energy (0.04 eV), and four by over 10%. On the same structures and one k-point, VASP differed from our DFT code by a mean 0.7% in both 173 reaction energies (0.01 eV) and 100 removal energies (0.03 eV).", "lowest_structure_in_r²SCAN+rVV10": "The added atoms lie on the surface, and break none of its back bonds.", "reaction_energies_eV (negative is downhill)": [{"reaction": "1/2 N₂(g) → N(surface)", "mean_from_the_starting_surface": {"r²SCAN+rVV10": -0.27, "RPBE": 0.19, "rev-vdW-DF2": -0.19}, "methods_on_its_sign": "they disagree, though the two with dispersion agree", "mean_from_4_to_8_in_the_cell": {"r²SCAN+rVV10": -0.16, "RPBE": 0.29, "rev-vdW-DF2": -0.11}}, {"reaction": "N(g) → N(surface)", "mean_from_the_starting_surface": {"r²SCAN+rVV10": -5.06, "RPBE": -4.86, "rev-vdW-DF2": -5.35}, "methods_on_its_sign": "they agree"}, {"reaction": "NH₃(g) → N(surface) + 3/2 H₂(g)", "mean_from_the_starting_surface": {"r²SCAN+rVV10": 0.73, "RPBE": 1.0, "rev-vdW-DF2": 0.65}, "methods_on_its_sign": "they agree"}], "taking_off_an_atom": {"about": "The energy to take one atom of the surface into the gas, alone or with ligands from within 5 Å. PET-MAD-S ranked up to 12 unlike atoms that have enough within that reach, mostly with only their own and the nearest others, and DFT relaxed what the easiest of those left behind. That had no further search, so each value is an upper bound on its reaction's energy in this cell. A lone atom was taken from a modified site. Bonds and moves are net changes, since a like atom can drop into the hole. Only these products were tried.", "from_this_surface": [{"leaves_as": "Ir(g)", "its_unpaired_electrons_in_r²SCAN+rVV10": 3, "energy_eV": {"r²SCAN+rVV10": 8.19, "RPBE": 7.04, "rev-vdW-DF2": 8.29}, "methods_on_the_sign": "they agree", "bonds_cut": {"Ir–Ir": 7, "Ir–N": 1}, "net_bonds_gained_by_the_rest": {"Ir–N": 2}, "atoms_tried": 2, "largest_move_of_the_rest_Å": 0.92}], "from_the_starting_surface": [{"leaves_as": "Ir(g)", "its_unpaired_electrons_in_r²SCAN+rVV10": 3, "energy_eV": {"r²SCAN+rVV10": 8.32, "RPBE": 7.08, "rev-vdW-DF2": 8.44}, "methods_on_the_sign": "they agree", "bonds_cut": {"Ir–Ir": 8}, "atoms_tried": 1, "largest_move_of_the_rest_Å": 0.06}]}, "the_modified_layer": {"about": "All in r²SCAN+rVV10, as means over each group. For the surface's own atoms, two numbers are the values before and after the modification. Bonds are judged by distance. A back bond joins two of the starting surface's atoms, other than H and terminal groups, and counts as broken once it's 25% longer or another atom has gone into it. ICOHP (more negative for a stronger covalent bond, and not a bond energy) and the bond order ICOBI come from our DFT code's own, still provisional projection, and compare only between bonds of the same elements. Bader's charges are left out where their basins are in doubt. Löwdin's depend on the projection, and show only trends.", "added_atoms": [{"atoms": "8 N, bonded to 3 Ir", "height_over_those_Å": 0.91, "Bader_charge_e": -0.81, "Löwdin_charge_e": -0.64, "N–Ir": {"length_Å": 1.955, "ICOHP_eV": -5.03, "ICOBI": 0.7}}], "lowest_and_highest_added_atom_over_the_starting_top_Å": [1.11, 1.11], "mean_distance_to_the_nearest_like_added_atom_Å": {"N": 3.47}, "the_surface's_atoms": [{"atoms": "8 Ir, bonded to 1 N of the added atoms", "rise_Å": 0.08, "Bader_charge_e": [-0.06, 0.25], "change_of_Löwdin_charge_e": 0.25, "back_bonds_an_atom": {"before": 8.0, "kept": 8.0}, "kept_back_bonds": {"to": "Ir", "length_Å": [2.673, 2.734], "ICOHP_eV": [-1.62, -1.36], "ICOBI": [0.297, 0.248]}}, {"atoms": "8 Ir, bonded to 2 N of the added atoms", "rise_Å": 0.27, "Bader_charge_e": [-0.06, 0.49], "change_of_Löwdin_charge_e": 0.45, "back_bonds_an_atom": {"before": 8.0, "kept": 8.0}, "kept_back_bonds": {"to": "Ir", "length_Å": [2.673, 2.804], "ICOHP_eV": [-1.62, -1.1], "ICOBI": [0.297, 0.216]}}], "broken_back_bonds_in_the_cell": 0}, "levels_eV": {"work_function_before_and_after": {"r²SCAN+rVV10": [5.73, 5.68], "RPBE": [5.4, 5.38], "rev-vdW-DF2": [5.8, 5.78]}, "its_change": {"r²SCAN+rVV10": -0.05, "RPBE": -0.02, "rev-vdW-DF2": -0.02}}, "other_structures": {"others_that_r²SCAN+rVV10_relaxed_to_within_0.01_to_0.2_eV_a_cell": 4, "some_with_other_sites_or_bonds (which needn't be the next lowest)": [{"r²SCAN+rVV10_energy_above_this_one_eV_a_cell": 0.16, "added_atoms": "8 N bonded to 3 Ir. Broken bonds of the surface's own: 24. New ones: 8."}]}, "structure": {"about": "Relaxed in r²SCAN+rVV10, in Cartesian Å, and without its 32 deepest atoms.", "cell": [[10.844, 0.0, 0.0], [0.0, 10.844, 0.0], [0.0, 0.0, 27.0]], "added": ["N 10.47 5.15 10.70", "N 10.47 10.57 10.70", "N 5.05 5.15 10.70", "N 5.05 10.57 10.70", "N 7.76 2.98 10.70", "N 7.76 8.40 10.69", "N 2.34 8.40 10.69", "N 2.34 2.98 10.69"], "others": ["Ir 9.33 9.25 9.85", "Ir 9.33 3.83 9.85", "Ir 3.91 3.83 9.85", "Ir 6.62 9.72 9.85", "Ir 6.62 4.30 9.85", "Ir 1.20 9.72 9.85", "Ir 3.91 9.25 9.85", "Ir 1.20 4.30 9.85", "Ir 6.95 6.96 9.66", "Ir 6.95 1.54 9.66", "Ir 1.53 6.96 9.66", "Ir 1.53 1.54 9.66", "Ir 9.66 6.59 9.66", "Ir 9.66 1.17 9.66", "Ir 4.24 6.59 9.66", "Ir 4.24 1.17 9.66", "Ir 5.41 8.12 7.76", "Ir 5.41 2.70 7.76", "Ir 10.83 8.12 7.76", "Ir 10.83 2.70 7.76", "Ir 8.12 5.43 7.76", "Ir 8.12 0.01 7.76", "Ir 2.70 5.43 7.76", "Ir 2.70 0.01 7.76", "Ir 8.15 8.15 7.71", "Ir 5.44 10.83 7.71", "Ir 0.01 5.40 7.71", "Ir 2.73 2.73 7.71", "Ir 5.44 5.40 7.71", "Ir 8.15 2.73 7.71", "Ir 2.73 8.15 7.71", "Ir 0.02 10.83 7.71", "Ir 4.06 4.06 5.84", "Ir 9.49 4.06 5.84", "Ir 6.77 4.07 5.84", "Ir 4.06 9.48 5.84", "Ir 6.77 9.49 5.84", "Ir 1.35 4.07 5.84", "Ir 9.49 9.48 5.84", "Ir 1.35 9.49 5.84", "Ir 4.07 6.78 5.83", "Ir 4.07 1.36 5.83", "Ir 9.49 6.78 5.83", "Ir 9.49 1.36 5.83", "Ir 6.78 6.78 5.83", "Ir 6.78 1.35 5.83", "Ir 1.36 6.78 5.83", "Ir 1.36 1.35 5.83"]}, "run_times": ["r²SCAN+rVV10 relaxation of the starting surface in our DFT code, with other functionals' single points (80 atoms): 6,289 s on 16 vCPUs (Intel Xeon).", "r²SCAN+rVV10 relaxations of a gas in our DFT code, with other functionals' single points, 5 runs (1 to 4 atoms): 29 to 1,211 s each on 8 vCPUs (AMD EPYC, Intel Xeon).", "r²SCAN+rVV10 relaxations with the treatment undone, in our DFT code (80 atoms): 71 s on 32 vCPUs (AMD EPYC).", "r²SCAN+rVV10 relaxations of the surfaces that products leave behind, in our DFT code, with other functionals' single points, 2 runs (79 to 87 atoms): 1,375 to 2,357 s each on 32 vCPUs (Intel Xeon).", "basin hopping on the learned potentials PET-MAD-XS and PET-MAD-S (1.6), 2 runs (88 atoms): 1,472 to 1,684 s each on 16 vCPUs (AMD EPYC).", "random changes to structures, with no calculation: 8 s on 4 vCPUs (AMD EPYC).", "relaxations with a learned potential, and not DFT, 3 runs (88 atoms): 1 to 21 s each on one shared H100.", "r²SCAN+rVV10 relaxations of a coverage's candidates in our DFT code, with other functionals' single points, 2 runs (88 atoms): 3,816 to 10,526 s each on 32 vCPUs (AMD EPYC, Intel Xeon)."]}